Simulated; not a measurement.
{"formula": "LaCrSnO6", "space_group": "P-31c", "property": "Mössbauer parameters", "of": {"nucleus": "119Sn"}, "method": {"name": "r²SCAN", "program": "dft", "known_error": "In our tests its isomer shifts missed 27 measured ones by 0.12 mm/s on average, and its splittings were typically a quarter off, and too large for tin(II)."}, "notes": ["The parameters are for atoms at rest. Velocities are for the γ ray of 23.87 keV. They are calculated without the U, on the structure and in the magnetic order that r²SCAN+U gave. The splitting has the sign of eQVzz, for the excited level's tabulated quadrupole moment Q of −132 mb (Stone, IAEA, INDC(NDS)-0833, 2021).", "The hyperfine field rests on the calculated magnetic order, leaves out its orbital and dipolar parts, and isn't given as a value. At Sb in Pd₂MnSb it was 15% too large (Phys. Rev. C 13, OSTI 7362589).", "The isomer shift is against CaSnO₃ or SnO₂, from the density at the nucleus by a straight line that is fitted to the measured shifts of 27 sites. How well it ranks similar crystals hasn't been tested.", "Spin–orbit coupling is left out, which can move the gradients at and beside Sn. In our tests it moved some heavy elements' by next to nothing, and Bi's in Bi₂Se₃ by over half.", "The gradients are those of the magnetic state, whose order, uneven filling of the orbitals or slight distortion can give a site a gradient or an asymmetry that the structure's symmetry forbids.", "The remaining notes are on the crystal's structure and ground state.", "r²SCAN+U can choose the wrong magnetic order, or give one to a crystal that really has none."], "caution": "The crystal's structure or ground state is in some doubt; see the notes after the results.", "values": {"sites": {"Sn": {"isomer_shift_mm_per_s": 0.19, "quadrupole_splitting_mm_per_s": -0.31, "Vzz_1e21_V_per_m2": 3.8, "asymmetry": 0, "Vzz_axis": "along c", "contact_hyperfine_field_T": null}}}, "structure": {"cell": {"a": 5.202, "c": 10.238}, "sites": [["La", "2b", 0, 0, 0], ["Cr", "2c", "1/3", "2/3", 0.25], ["Sn", "2d", "2/3", "1/3", 0.25], ["O", "12i", 0.0251, 0.3908, 0.1441]], "relaxed_in": "r²SCAN+U (U = 1 eV on Cr)", "starting_structure": "a calculated one from the Open Quantum Materials Database"}, "ground_state": {"method": "r²SCAN+U", "program": "dft", "energy_above_hull_meV_per_atom": 171, "magnetic_order": "ferromagnetic"}, "notes_on_the_results": {"notes": ["At Sn the calculation gives a contact hyperfine field of +23.4 T, counted as positive along the crystal's net spin moment.", "By Löwdin's projections, Sn's valence shell holds 0.82 s and 1.47 p electrons, of which the p orbital along the axis of Vzz holds 0.48 electrons, and the two across it 0.50 each on average. These counts move charge from anions to cations, so they compare only between sites with like neighbours, and to about 0.03 electron. In our tests an imbalance of under 0.2 electron followed the gradient poorly. In a few test crystals an s electron was worth about +3.6 mm/s of shift, and a p electron −0.4.", "The remaining notes are on the crystal's structure and ground state.", "The electrons with a U may settle in several states, and this is the lowest that a search found in this cell.", "In our tests on oxides of tetravalent or pentavalent Cr, so narrow a gap in r²SCAN with a U was typically a quarter of HSE06's. So it may be several times too narrow, though the only one that we could set against measurement was too wide."]}, "run_times": {"this_property": ["r²SCAN single point (18 atoms, 48 k-points, spin-polarised): 23 s on 4 vCPUs (AMD EPYC).", "r²SCAN single point, 2 runs (18 atoms, 196 k-points, spin-polarised): 15 to 16 s each on 16 vCPUs (AMD EPYC).", "r²SCAN single point with electric field gradients (18 atoms, 196 k-points, spin-polarised): 16 s on 16 vCPUs (AMD EPYC).", "Together these used 14 vCPU-minutes."]}}